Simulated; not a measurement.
{"formula": "Ba2CaCu3F14", "space_group": "C2/c", "property": "band gap", "method": {"name": "HSE06, without phonons or spin–orbit coupling", "program": "dft", "known_error": "In our tests on 44 magnetic insulators of 3d metals, HSE06 missed the measured gap, mostly an edge of absorption, by 0.7 eV on average, and was usually too wide."}, "notes": ["Whether the gap is direct is judged in the zone of the magnetic cell, which is twice as large as the crystal's primitive cell and folds its bands.", "HSE06 can hold up moments and open a false gap in a compound of more than divalent copper that is really a metal.", "The remaining notes are on the crystal's structure and ground state.", "r²SCAN can choose the wrong magnetic order, or give one to a crystal that really has none."], "values": {"band_gap_eV": 2.05, "gap_type": "direct", "least_direct_gap_eV": 2.05}, "structure": {"cell": {"a": 13.589, "b": 5.303, "c": 14.627, "beta": 92.18}, "sites": [["Ba", "8f", 0.1947, 0.4489, 0.1183], ["Ca", "4e", 0, 0.9211, 0.25], ["Cu", "4a", 0, 0, 0], ["Cu", "8f", 0.1182, 0.4831, 0.3765], ["F", "8f", 0.0118, 0.4421, 0.6591], ["F", "8f", 0.0593, 0.0514, 0.1158], ["F", "8f", 0.081, 0.2938, 0.4809], ["F", "8f", 0.128, 0.1979, 0.2978], ["F", "8f", 0.1191, 0.2215, 0.9526], ["F", "8f", 0.1602, 0.3037, 0.7792], ["F", "8f", 0.2513, 0.0601, 0.5815]], "relaxed_in": "r²SCAN", "starting_structure": "a calculated one from the Materials Project"}, "ground_state": {"method": "r²SCAN", "program": "dft", "energy_above_hull_meV_per_atom": 0, "band_gap_eV": 0.46, "magnetic_order": "antiferromagnetic"}, "run_times": {"this_property": ["HSE06 single point with band energies (80 atoms, 6 k-points, bands at 2 k-points, spin-polarised): 2.1 min on 32 vCPUs (AMD EPYC)."]}}